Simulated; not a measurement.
{"formula": "Sr4Ag3Au", "space_group": "Pmm2", "property": "Bader charges", "method": {"name": "r²SCAN, with Bader's analysis of the density", "program": "our DFT code", "known_error": "In our tests on over 100 crystals, our DFT code's and VASP's mean charges of an element differed by 0.01 e in the median, and by about 0.3 e at most, in perchlorates, where our DFT code's match a calculation with all the electrons."}, "notes": ["Sites are numbered by element in the order of the structure's list, and are given only where an element's atoms differ by 0.05 e or more.", "A Bader charge is not an oxidation state: in a salt it's usually smaller, and in an alloy it also counts how the atoms share the space.", "Our own script averages the atoms' charges, and gives any maximum of the density on a bond between two like atoms of a non-metal or metalloid to those atoms.", "Electrons between the atoms, as in an electride, count as an atom's unless the density has a maximum there.", "The values leave out spin–orbit coupling."], "values": {"mean_charges_e": {"Sr": 1.3, "Ag": -1.23, "Au": -1.52}, "charges_of_unlike_sites_e": {"Ag1": -1.27, "Ag2": -1.27, "Ag3": -1.16}, "mean_basin_volumes_Å3": {"Sr": 22.9, "Ag": 38.8, "Au": 40.5}}, "structure": {"cell": {"a": 4.402, "b": 4.756, "c": 11.859}, "sites": [["Sr", "1a", 0, 0, 0], ["Sr", "1b", 0, 0.5, 0.273], ["Sr", "1c", 0.5, 0, 0.4985], ["Sr", "1d", 0.5, 0.5, 0.7835], ["Ag", "1a", 0, 0, 0.7085], ["Ag", "1b", 0, 0.5, 0.5708], ["Ag", "1c", 0.5, 0, 0.208], ["Au", "1d", 0.5, 0.5, 0.0649]], "relaxed_in": "r²SCAN", "starting_structure": "a calculated one from the Open Quantum Materials Database"}, "ground_state": {"method": "r²SCAN", "program": "our DFT code", "energy_above_hull_meV_per_atom": 1, "magnetic_order": "none"}, "run_times": {"this_property": ["Our DFT code, r²SCAN single point with Bader charges (8 atoms, 336 k-points): 47 s on 4 vCPUs (AMD EPYC)."]}}